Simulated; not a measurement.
{"formula": "Bi4SeS5", "space_group": "C2/m", "property": "Seebeck coefficient against doping and temperature", "of": {"carriers": "holes"}, "method": {"name": "Boltzmann equation at a constant relaxation time, on HSE06's bands with spin–orbit coupling, as our own script fitted them to its levels and r²SCAN's", "program": "The DFT code and BoltzTraP2 26.3.1", "known_error": "In our tests on 16 doped crystals with gaps under 1 eV in r²SCAN, it missed 66 measured coefficients by 20 μV/K in the median, and nine in ten by under 70. Our checks add no k-points between the lines that a note describes, so a value can occasionally be off by several times what they show, above all where many bands cross near an edge, as in a supercell."}, "notes": ["The undoped values hang on the gap, and the coefficient above all on the assumption that electrons and holes have the same relaxation time. At 300 K they hold only for a perfect crystal, since a real one's defects can outnumber so few carriers.", "Each mass is that of one parabolic band with as many holes and the same conductivity or Seebeck coefficient. Those are of the holes alone, and count the undoped crystal's own among them.", "The values without an axis are for grains of all orientations side by side. In so low a symmetry the axes are the conductivity's principal ones, which are found anew at each doping and temperature.", "While one sign of carrier conducts, the coefficient depends on how the relaxation time changes with energy, and not on its length. The second set of values has scattering in proportion to the density of states, which in doped crystals missed measurements by more, nearly always falling short, and sometimes had the wrong sign.", "Doping only moves the Fermi level in the static crystal's bands, which is crude at 10²¹ per cm³. Phonon drag and polarons are left out, and whether the crystal can be so doped or so heated isn't calculated.", "The remaining notes are on the crystal's structure and ground state.", "The ground state's two gaps alone don't show whether spin–orbit coupling has inverted the bands.", "Without spin–orbit coupling, the gap in r²SCAN+rVV10 of a compound of Pb, Bi or Po can be far wider than the real one, as it is in PbTe and Bi₂Te₃.", "With spin–orbit coupling a gap in r²SCAN+rVV10 is usually too narrow, unless the bands are inverted, so it needn't be nearer the real one than the gap without."], "caution": "Some of these results are doubtful; see the notes after them.", "structure": {"cell": {"a": 17.618, "b": 4.066, "c": 8.15, "beta": 105.84}, "sites": [["Bi", "4i", 0.1827, 0, 0.1146], ["Bi", "4i", 0.4844, 0, 0.7229], ["Se", "2a", 0, 0, 0], ["S", "2c", 0, 0, 0.5], ["S", "4i", 0.3377, 0, 0.1353], ["S", "4i", 0.3327, 0, 0.6524]], "relaxed_in": "r²SCAN+rVV10", "starting_structure": "a calculated one from the Alexandria database"}, "values": {"net_doping_per_cm3": [1e+18, 1e+19, 1e+20, 1e+21], "seebeck_coefficient_microvolt_per_K": {"300 K": [582, 386, 209, 96], "600 K": [-191, 424, 325, 156], "900 K": [-219, -140, 309, 190]}, "seebeck_coefficient_with_scattering_by_density_of_states_microvolt_per_K": {"300 K": [490, 296, 118, 11], "600 K": [-419, -66, 212, 72], "900 K": [-278, -299, -100, 116]}, "seebeck_coefficient_by_axis_microvolt_per_K": {"best conducting": {"300 K": [576, 380, 202, 88], "600 K": [-235, 394, 314, 147], "900 K": [-231, -168, 288, 184]}, "second": {"300 K": [584, 389, 212, 93], "600 K": [-258, 400, 322, 149], "900 K": [-270, -212, 282, 189]}, "third": {"300 K": [600, 404, 229, 119], "600 K": [574, 539, 355, 181], "900 K": [406, 458, 393, 203]}}, "conductivity_over_relaxation_time_1e18_per_ohm_m_s": {"300 K": [0.035, 0.34, 3.2, 24], "600 K": [0.17, 0.27, 2.4, 20], "900 K": [1.6, 1.2, 2.1, 17]}, "conductivity_over_relaxation_time_by_axis_1e18_per_ohm_m_s": {"best conducting": {"300 K": [0.059, 0.58, 5.4, 37], "600 K": [0.31, 0.44, 3.7, 30], "900 K": [2.8, 2.2, 3.1, 24]}, "second": {"300 K": [0.028, 0.27, 2.6, 20], "600 K": [0.16, 0.22, 1.9, 16], "900 K": [1.7, 1.3, 1.7, 13]}, "third": {"300 K": [0.018, 0.17, 1.7, 15], "600 K": [0.031, 0.16, 1.5, 14], "900 K": [0.19, 0.25, 1.4, 13]}}, "undoped_seebeck_coefficient_microvolt_per_K": {"300 K": -546, "600 K": -306, "900 K": -225}, "undoped_seebeck_coefficient_with_scattering_by_density_of_states_microvolt_per_K": {"300 K": -774, "600 K": -405, "900 K": -275}, "undoped_seebeck_coefficient_by_axis_microvolt_per_K": {"best conducting": {"300 K": -594, "600 K": -328, "900 K": -235}, "second": {"300 K": -586, "600 K": -355, "900 K": -274}, "third": {"300 K": 614, "600 K": 493, "900 K": 396}}, "undoped_conductivity_over_relaxation_time_1e18_per_ohm_m_s": {"300 K": 0.00096, "600 K": 0.21, "900 K": 1.6}, "undoped_conductivity_over_relaxation_time_by_axis_1e18_per_ohm_m_s": {"best conducting": {"300 K": 0.0019, "600 K": 0.4, "900 K": 2.9}, "second": {"300 K": 0.00084, "600 K": 0.21, "900 K": 1.7}, "third": {"300 K": 0.00011, "600 K": 0.024, "900 K": 0.18}}, "undoped_carriers_of_each_sign_per_cm3": {"300 K": 4600000000000000.0, "600 K": 1.2e+18, "900 K": 1.1e+19}, "fermi_level_below_the_valence_band_top_eV": {"300 K": [-0.1, -0.04, 0.03, 0.13], "600 K": [-0.26, -0.17, -0.05, 0.1], "900 K": [-0.31, -0.28, -0.14, 0.05]}, "conductivity_mass_in_electron_masses": {"300 K": [0.81, 0.82, 0.87, 1.2], "600 K": [1.1, 1.1, 1.2, 1.4], "900 K": [1.5, 1.5, 1.5, 1.7]}, "seebeck_mass_in_electron_masses": {"300 K": [2.0, 2.0, 2.2, 3.4], "600 K": [2.8, 2.8, 2.9, 3.2], "900 K": [2.9, 2.9, 3.0, 3.0]}, "highest_power_factor_over_relaxation_time_1e10_W_per_m_K2_s": {"300 K": 22, "600 K": 48, "900 K": 60}, "doping_at_that_power_factor_per_cm3": {"300 K": 8e+20, "600 K": 1e+21, "900 K": 1e+21}, "seebeck_coefficient_at_that_power_factor_microvolt_per_K": {"300 K": 104, "600 K": 158, "900 K": 190}, "gap_of_these_bands_eV": 0.44}, "ground_state": {"method": "r²SCAN+rVV10", "program": "dft", "energy_above_hull_meV_per_atom": 102, "magnetic_order": "none"}, "notes_on_the_results": {"notes": ["The bands are r²SCAN's, corrected by a fit to HSE06's own levels at 52 k-points. Near the edges the fit misses a point that is left out of it by about 8 meV, on average.", "The bands have a gap of 0.44 eV, against a gap of 0.24 eV in r²SCAN with spin–orbit coupling. HSE06 was made self-consistent on a thin k-mesh, which can widen a narrow gap by about 0.05 eV.", "Within 0.3 eV of their top, the valence bands have maxima at Γ (one valley), at a point near k = (0.01, 0.22, −0.5) (2 valleys), at the zone-boundary point k = (0.5, 0.5, 0) (2 valleys, 0.08 eV lower), at a point near k = (0.99, 0.2, −0.48) (2 valleys, 0.09 eV lower) and further off at other points. Here k is in the reciprocal axes of the conventional cell. Valleys with a barrier of under 15 meV between them count as one. Where two bands cross, the interpolation can make the crossing look like a valley.", "The sums count the calculated bands' states within 1.2 eV of the band edges, with BoltzTraP2's limit on the Fermi function's argument (fd._FD_XMAX) set to 60. For the second set, our script finds the mean squared velocity at each energy in bins of 0.005 meV, on up to eight randomly shifted k-meshes.", "BoltzTraP2 interpolated the bands from 1,415 k-points that symmetry leaves distinct, and misses further points near the edges by about 1 meV. The crystal's lattice planes lie up to 8.5 Å apart, so each k-point near a band edge was put on a line of 16 across the zone, at right angles to those planes. As a check, the sums were repeated with lines of half as many, and with a Fourier series that is smoother from one line to the next, each time with other random shifts. That changes the given tables of Seebeck coefficients and conductivities by 2% or less, with a coefficient's size taken as at least 86 μV/K and at most 500.", "The undoped crystal's own electrons and holes change the coefficient by 10 μV/K or more up to 10¹⁹ per cm³ at 600 K and up to 10²⁰ at 900 K, and the second set's often at heavier doping and lower temperature too. Those values, of which some even have their sign reversed, hang on the gap, and on giving electrons and holes the same relaxation time.", "The highest power factor is sought among the dopings of 10¹⁷ to 10²¹ per cm³ that give the coefficient the carriers' own sign, and leave the Fermi level within 0.5 eV of the gap. At 900 K it is still rising at one of those limits."]}, "run_times": {"this_property": ["r²SCAN single point, 2 runs (10 atoms): 6 s (36 k-points) and 20 s (160 k-points) on 4 vCPUs (Intel Xeon).", "r²SCAN single point with band energies, 3 runs (10 atoms, 96 k-points): from 10 s (bands at 15 k-points) to 59 s (bands at 157 k-points) on 4 vCPUs (Intel Xeon), summing to 97 s.", "r²SCAN+SOC single point with band energies, 10 runs (10 atoms, 80 k-points): from 15 s (bands at 6 k-points) to 56 s (bands at 133 k-points) on 16 vCPUs, summing to 5.8 min.", "Gaussian-process model of a hybrid's correction to the bands, 4 runs: 2 to 4 s each on 4 vCPUs (AMD EPYC), summing to 13 s.", "HSE06+SOC single point with band energies, 3 runs (10 atoms, 15 k-points, light settings): from 87 s (bands at 18 k-points) to 92 s (bands at 14 k-points) on 16 vCPUs (AMD EPYC), summing to 4.5 min.", "r²SCAN+SOC single point with band energies, 5 runs (10 atoms, 80 k-points): from 43 s to 2.5 min (both of those: bands at 127 k-points) on 16 vCPUs (Intel Xeon), summing to 8.2 min.", "BoltzTraP2, band interpolation and Boltzmann transport, 3 runs (10 atoms, 8 bands): from 32 s to 51 s (both of those: 1,415 irreducible k-points) on 4 vCPUs (AMD EPYC), summing to 2.1 min.", "BoltzTraP2, band interpolation and search for valleys (10 atoms, 8 bands, 787 irreducible k-points): 23 s on 4 vCPUs (AMD EPYC).", "Together these used 5.3 vCPU-hours."]}}